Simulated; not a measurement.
{"formula": "Sc8CN3", "space_group": "R-3m", "property": "electric field gradients and quadrupole couplings", "method": {"name": "r²SCAN", "program": "dft", "known_error": "In our tests on 74 crystals, 83 quadrupole couplings of various elements lay typically 10% from the measured ones, and within 25% four times in five, though small ones can be far off."}, "notes": ["The gradients are for atoms at rest. Vzz is the tensor's principal value of largest size. A coupling is the size of eQVzz/h, for the isotope's tabulated quadrupole moment Q (Stone, IAEA, INDC(NDS)-0833, 2021). A site's number counts its element's sites in the structure's order."], "caution": "Some of these results are doubtful; see the notes after them.", "values": {"sites": {"Sc1": {"Vzz_1e21_V_per_m2": -0.53, "asymmetry": 0.0, "Vzz_axis": "along c", "isotope": "45Sc", "quadrupole_coupling_size_MHz": 2.82, "highest_NQR_line_MHz": 0.603}, "Sc2": {"Vzz_1e21_V_per_m2": -1.39, "asymmetry": 0.31, "Vzz_axis": "towards a neighbouring C", "isotope": "45Sc", "quadrupole_coupling_size_MHz": 7.39, "highest_NQR_line_MHz": 1.57}, "C": {"Vzz_1e21_V_per_m2": 0.76, "asymmetry": 0.0}, "N": {"Vzz_1e21_V_per_m2": 0.82, "asymmetry": 0.76, "isotope": "14N", "quadrupole_coupling_size_MHz": 0.403, "highest_NQR_line_MHz": 0.379}}}, "structure": {"cell": {"a": 6.489, "c": 16.127}, "sites": [["Sc", "6c", 0, 0, 0.2579], ["Sc", "18h", 0.1657, 0.8343, 0.5906], ["C", "3a", 0, 0, 0], ["N", "9e", 0.5, 0, 0]], "relaxed_in": "r²SCAN", "starting_structure": "a calculated one from the Alexandria database"}, "ground_state": {"method": "r²SCAN", "program": "dft", "energy_above_hull_meV_per_atom": 25, "magnetic_order": "none"}, "notes_on_the_results": {"notes": ["At C and N, a coarser mesh of k-points may change the gradient by up to a quarter, or by 0.04 × 10²¹ V/m² where it is small."]}, "run_times": {"this_property": ["r²SCAN single point with electric field gradients (12 atoms, 1,024 k-points): 7 s on 16 vCPUs (AMD EPYC).", "r²SCAN single point with electric field gradients (12 atoms, 448 k-points): 13 s on 4 vCPUs (AMD EPYC).", "Together these used 2.7 vCPU-minutes."]}}